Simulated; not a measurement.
{"formula": "Sc2V4In3C3", "space_group": "C2/c", "property": "relaxed structure and formation energy", "method": {"name": "r²SCAN", "program": "dft", "known_error": "On alloys and other crystals with few anions or none in our tests, it missed measured formation enthalpies by 0.05 eV per atom and volumes by 1.5% on average. Its competing phases and elements may have used any of our builds. Put on one zero, their energies agreed within 0.13 meV per atom in nine of ten, but about one magnetic run in fifty ended in another state."}, "notes": ["The hull is built from a list of measured and predicted phases of these elements, in the same method. Most of those were relaxed by a learned potential and then loosely by DFT, which in a few left the potential's cell as it was.", "In our tests the cohesive energies of 22 transition metals missed by 0.4 eV per atom on average, and a compound carries its elements' errors in proportion.", "The states at the Fermi level are averaged over about 0.1 eV.", "A label such as V1 counts that element's sites, in the structure's order.", "Our list of phases has no other structure of this formula, so none was compared."], "structure": {"cell": {"a": 9.427, "b": 5.442, "c": 14.104, "beta": 103.08}, "sites": [["Sc", "8f", 0.0444, 0.0779, 0.9036], ["V", "8f", 0.1073, 0.4063, 0.0694], ["V", "8f", 0.2319, 0.4229, 0.4307], ["In", "4e", 0, 0.5225, 0.25], ["In", "8f", 0.1991, 0.1157, 0.2529], ["C", "4c", 0.25, 0.25, 0], ["C", "8f", 0.0877, 0.2629, 0.4999]], "relaxed_in": "r²SCAN", "before_relaxation": {"source": "a guess, made by putting other elements into a known structure and scaling its cell", "space_group": "C2/c", "cell": {"a": 9.426, "b": 5.437, "c": 14.21, "beta": 103.11}, "sites": [["Sc", "8f", 0.0451, 0.0801, 0.8978], ["V", "8f", 0.1113, 0.4077, 0.0823], ["V", "8f", 0.2264, 0.4206, 0.4177], ["In", "4e", 0, 0.4504, 0.25], ["In", "8f", 0.2328, 0.1474, 0.2514], ["C", "4c", 0.25, 0.25, 0], ["C", "8f", 0.0844, 0.2533, 0.5]]}}, "values": {"formation_energy_eV_per_atom": -0.545, "energy_above_hull_meV_per_atom": 43, "cohesive_energy_eV_per_atom": 5.28, "band_gap_eV": 0.0, "states_at_fermi_level_per_eV_per_atom": 0.56, "unenhanced_sommerfeld_coefficient_mJ_per_K2_per_mol_of_atoms": 1.32, "density_g_per_cm3": 6.35, "volume_Å3_per_atom": 14.68, "magnetic_order": "none", "dimensions_of_bonding": 3, "is_polar": false, "nearest_neighbours_Å": {"V–C": 2.02, "Sc–C": 2.28, "In–In": 2.89}, "neighbours": {"Sc": "3 C (2 at 2.28 and 1 at 2.30 Å), 8 V at 2.90 to 3.22 Å, 3 In (1 at 2.99 and 2 at 3.03 Å) and 1 Sc at 3.14 Å", "V1 and V2": "3 C at 2.02 to 2.04 Å, 5 V (2 at 2.67 to 2.68 and 3 at 3.04 to 3.20 Å), 4 Sc at 2.90 to 3.22 Å and 3 In at 2.97 to 3.01 Å", "In1 and In2": "4 In at 2.89 to 2.90 Å, 4 V at 2.97 to 3.01 Å and 2 Sc at 2.99 to 3.03 Å", "C1 and C2": "4 V at 2.02 to 2.04 Å and 2 Sc at 2.28 to 2.30 Å [CV₄Sc₂ octahedron, angles 82 to 104°]"}, "lowest_mixture_of_other_formulas": [{"formula": "V6C5", "space_group": "P3_112", "share_of_atoms": 0.367, "formation_energy_eV_per_atom": -0.662, "structure_is_from": "the Materials Project"}, {"formula": "ScIn2", "space_group": "Cmmm", "share_of_atoms": 0.35, "formation_energy_eV_per_atom": -0.467, "structure_is_from": "the Materials Project"}, {"formula": "V2C", "space_group": "Pnma", "share_of_atoms": 0.2, "formation_energy_eV_per_atom": -0.572, "structure_is_by_analogy": true}, {"formula": "Sc3InC", "space_group": "Pm-3m", "share_of_atoms": 0.083, "formation_energy_eV_per_atom": -0.812, "structure_is_from": "the Materials Project"}], "energy_above_that_mixture_meV_per_atom": 43}, "notes_on_the_results": {"notes": ["DFT reaches this structure both by itself and after a learned potential has taken the relaxation's first steps. No distortion of lower symmetry was looked for, except any that an order of spins or orbitals brings, so the crystal may be unstable against one.", "Through its 3 C, Sc shares edges with 1 Sc and 2 V, and corners with 1 Sc (Sc–C–Sc 180°) and 8 V. Through its 3 C, each V shares edges with 1 Sc and 2 V, and corners with 4 Sc and 5 V (V–C–V 97 to 180°). That count leaves out In.", "The formation energy is relative to hcp Sc (ferromagnetic in r²SCAN, unlike the real metal; the moments lower that metal by about 40 meV per Sc atom), bcc V, tetragonal In and graphite.", "The V₂C in the mixture lies 9 meV per atom below a measured form, which is in space group Pbcn (COD 1533881).", "No lower state came from starting with parallel or opposed spins. The first, coarse run had moments, which died in the relaxation."]}, "run_times": {"relaxation_and_ground_state": ["The learned potential PET-OMat, first guess at the structure, which DFT may not use (24 atoms): 9 s on 4 vCPUs (AMD EPYC).", "r²SCAN single point (24 atoms, 30 k-points, spin-polarised): 62 s on 4 vCPUs (Intel Xeon).", "r²SCAN single point, 14 runs: from 14 s (24 atoms, 147 k-points, light settings) to 68 s (24 atoms, 147 k-points, spin-polarised, light settings) on 16 vCPUs (Intel Xeon), summing to 9.3 min.", "r²SCAN relaxation, 4 runs (24 atoms, spin-polarised): from 56 s (120 k-points, 6 steps) to 1.9 min (50 k-points, 7 steps) on 16 vCPUs (Intel Xeon), summing to 5.6 min.", "r²SCAN single point with band energies (24 atoms, 147 k-points, bands at 164 k-points): 59 s on 16 vCPUs (Intel Xeon).", "Together these used 4.3 vCPU-hours."]}}